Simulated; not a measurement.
{"formula": "BiB3O6", "space_group": "P2_1/c", "property": "point defect", "of": {"defect": "interstitial B"}, "method": {"name": "r²SCAN supercell at one k-point, searched from several starting structures in PBEsol, relaxed in VASP, given its energies by single points in our DFT code, corrected for its size, and set against HSE06's band edges", "program": "VASP 6.6.1 for the supercells' structures, with our DFT code for their energies, our DFT code for the band edges and the permittivity, and pydefect 0.10.1 for the correction", "known_error": "This sort of defect wasn't checked systematically, but donors' levels deeper than 0.1 eV were 0.4 eV from measured ones on average, and anion vacancies' 0.6 eV; formation energies were 0.5 eV off for Schottky and Frenkel pairs, nearly all in halides, and a like calculation of neutral oxygen vacancies was 0.8 eV off. All those tests but the oxygen vacancies' had VASP's energies for the supercells, and not our DFT code's. The cells weren't relaxed again in our DFT code, which would usually change the energies only slightly. A capture's relaxation and emission peak are more sensitive to that."}, "notes": ["Each charge's spin was chosen at a k-point that splits degenerate levels, and in PBEsol unless another came close there, so a higher one may be the true one. Only its likeliest places were calculated, so a lower one may have been missed. Only the nearest neighbours are listed, so longer bonds may be left out. In such a compound of Bi, HSE06's gap may be too wide as well as too narrow, and the levels' depths err with it. The edges' error also passes into the formation energies of charged states, and of those with a shallow or localised carrier.", "The remaining notes are on the crystal's structure and ground state.", "With spin–orbit coupling a gap in r²SCAN is usually too narrow, so it needn't be nearer the real one than the gap without."], "caution": "Some of these results are doubtful; see the notes after them.", "structure": {"cell": {"a": 4.263, "b": 11.713, "c": 7.278, "beta": 91.02}, "sites": [["Bi", "4e", 0.1609, 0.1149, 0.3695], ["B", "4e", 0.2, 0.0926, 0.8687], ["B", "4e", 0.3105, 0.6253, 0.4348], ["B", "4e", 0.319, 0.6614, 0.7941], ["O", "4e", 0.1481, 0.6266, 0.6173], ["O", "4e", 0.1929, 0.5296, 0.3215], ["O", "4e", 0.2117, 0.7223, 0.3246], ["O", "4e", 0.2288, 0.5795, 0.9389], ["O", "4e", 0.3441, 0.1581, 0.7258], ["O", "4e", 0.3559, 0.1162, 0.0411]], "relaxed_in": "r²SCAN", "starting_structure": "a calculated one from the Materials Project"}, "values": {"host_band_gap_eV": 4.93, "stable_charges": [3, 1], "further_charges_may_be_stable": true, "transition_levels": [{"charges": "+3/+1", "above_valence_band_eV": 3.29, "below_conduction_band_eV": 1.65}], "formation_energy_with_fermi_level_at_valence_band_top_eV": {"+3": -5.15, "+2": -1.59, "+1": 1.42}, "formation_energy_with_fermi_level_in_mid_gap_eV": 2.26, "growth_for_these_energies": {"favours_the_defect": "most", "chemical_potentials_from_elements_at_0_K_eV": {"B": -2.41}, "in_equilibrium_with": ["elemental Bi", "solid B₂O₃ from the Materials Project"]}, "opposite_growth": {"chemical_potentials_from_elements_at_0_K_eV": {"B": -4.87}, "in_equilibrium_with": ["O₂ gas at 1000 K and 1 bar", "solid Bi₃B₅O₁₂ from the Materials Project"], "adds_to_formation_energy_eV": 2.47}, "capture_of_a_carrier": {"charge_before": 1, "captures": "hole", "zero_phonon_line_eV": 3.01, "relaxation_energy_eV": 1.21, "mean_phonon_energy_meV": 85, "huang_rhys_factor": null, "classical_barrier_to_nonradiative_capture_eV": null, "emission_peak_if_radiative_eV": 1.8, "emission_width_at_300_K_eV": 0.78}}, "ground_state": {"method": "r²SCAN", "program": "our DFT code", "energy_above_hull_meV_per_atom": 0, "magnetic_order": "none"}, "notes_on_the_results": {"notes": ["Charges from +3 to +1 were calculated, in a supercell of 120 atoms whose images lie 8.5 Å apart. There, at one mean-value k-point, away from Γ, VASP relaxed about 21 defect structures with PBEsol, and then, with r²SCAN, the best at each charge that the defect held. A relaxation stops, often at its first step in the second functional, once it is predicted to gain under 4 meV more in the first or 8 meV in the second, and that gain is counted. One that runs out of steps may have up to 50 meV left. The size correction (after Kumagai and Oba) uses a static permittivity of 11 to 26 by axis.", "Aligned by the mean electrostatic potential, HSE06's valence-band top lies 0.72 eV below r²SCAN's, and its conduction-band bottom 0.23 eV above r²SCAN's, whose gap is 3.98 eV with the supercell's settings. These values leave out spin–orbit coupling, which narrows the ground state's gap by 0.54 eV. Unless it is said below, a deep level stays put while those edges move, so its depth changes by that edge's shift.", "The formation energies and levels are from single points in our DFT code with r²SCAN, at the same k-point, on the structures that VASP relaxed: the perfect cell's and the defect's at charges of +3, +2 and +1. The elements' energies are our DFT code's too, as the chemical potentials are. The structures, the spins, the orbitals that decide which states count, the band masses and the relaxation that follows a capture are VASP's. So are r²SCAN's own gap and band edges above, and the energy by which the perfect crystal traps a carrier, which therefore compares only roughly with the energies here.", "The level (+3/+1) takes more than one electron at once (negative U), and there the charge +2 lies 0.27 eV higher. It isn't known whether the defect can turn negative.", "At a charge of +3, it has 4 O at 1.38 to 1.59 Å, and 2 Bi atoms have moved 0.6 to 0.7 Å away from it. At a charge of +1, it has 3 O at 1.46 to 1.53 Å, and one Bi atom has moved 1.0 Å away from it.", "From its element at 0 K, whatever else that would form, it costs 2.41 eV less.", "At a charge of +1 the defect can capture a hole from the valence-band top, which frees 3.01 eV. The atoms then move, and give 1.21 eV to phonons, so the emission peaks at 1.80 eV. Of that relaxation, 0.36 eV is the correction for the cell's size, mostly for the ions' polarisation beyond it. The motion and its forces are only those within the cell. By the forces that set off that motion, the phonons' mean energy is 85 meV. That makes the band 0.75 eV wide at half its height in the cold, and 0.78 eV at 300 K. The classical barrier to capture and the Huang–Rhys factor are too sensitive to the small forces that were left on the initial structure to be given. Any error in HSE06's gap passes into these energies. This capture is at the level (+2/+1), 3.01 eV above the valence-band top and 1.92 eV below the conduction-band bottom. That isn't among the levels above, since the state at a charge of +2 misses being stable by 0.27 eV where it comes nearest. In that state, with one unpaired electron and 49% of the atoms' spin on one Bi, it has 3 O at 1.42 to 1.47 Å, and one Bi atom has moved 0.9 Å away from it. Stiff modes rule the phonons' mean energy, and far softer ones may rule the atoms' motion, so a Huang–Rhys factor made from that energy couldn't be trusted. The hole is taken from its band's edge, though by this method it first traps itself in this crystal, by 0.61 eV, which would lower the zero-phonon line by as much. In our tests in GaN, this method's emission peaks were 0.15 to 0.9 eV too low.", "These further numbers aren't settled. With a calculated band mass of 2.9 free-electron masses, a hydrogen-like model would bind the electron at a charge of 0 by roughly 0.12 eV.", "No charge more negative than +1 was calculated. The defect may rearrange again to take more carriers, so which of those are stable isn't known.", "These numbers aren't settled, and are only for information. With the Fermi level at the valence-band top, the formation energy came out at 6.24 eV or less at a charge of 0. A bound isn't a run's energy, but that of the next charge with a weakly bound carrier added.", "O₂ is taken as no richer than at 1000 K and 1 bar, and all else is at 0 K. With the Fermi level less than 1.72 eV above the valence-band top its energy is below zero, so it would form until it had pushed the Fermi level back.", "The search started with this B in the crystal's open spaces, in a bond, and sharing a site with an atom of each element, though the outermost charges may have begun only in the open spaces. Where that left a charge with several likely forms, r²SCAN relaxed each, and chose among them. A lower form that none of the starts leads to isn't ruled out.", "Another form of this crystal is 4 meV per atom lower, so this one may be unstable to a distortion that this supercell can't hold.", "The remaining notes are on the crystal's structure and ground state.", "Without spin–orbit coupling, a wide gap in r²SCAN of an oxide of Bi is typically within about 10% of the measured edge of absorption."]}, "run_times": {"this_property": ["Our DFT code, r²SCAN single point, 5 runs: from 19 s (40 atoms, 24 k-points) to 2.4 min (121 atoms, 1 k-point, spin-polarised, charged cell) on 4 vCPUs, summing to 5.6 min.", "Our DFT code, HSE06 single point with band energies (40 atoms, 20 k-points, bands at 4 k-points): 2.9 min on 16 vCPUs (AMD EPYC).", "Our DFT code, r²SCAN single point with band energies (40 atoms, 56 k-points, bands at 4 k-points): 15 s on 16 vCPUs (AMD EPYC).", "Our DFT code, r²SCAN DFPT Γ-point phonons, permittivity and Born charges with their ground state (40 atoms, 24 k-points, further k-points of its own for the field's response): 87 s on 16 vCPUs (AMD EPYC).", "pydefect, finite-size charge corrections, 31 runs: 2 to 5 s each on 4 vCPUs, summing to 1.8 min.", "Its runs, timed or not, include those on the perfect crystal, and any on an element, but not those behind its hull of competing phases."]}}